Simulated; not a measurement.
{"formula": "Gd5Sn3", "space_group": "P6_3/mcm", "property": "electric field gradients and quadrupole couplings", "method": {"name": "r²SCAN", "program": "dft", "known_error": "In our tests on 74 crystals, none a known magnet or with a U, 83 quadrupole couplings lay typically 10% from the measured ones, but small ones can be far off, and in four salts with nearly degenerate d orbitals Fe's Mössbauer splittings were mostly 1.6 to 3 times too large."}, "notes": ["The gradients are for atoms at rest. Vzz is the tensor's principal value of largest size. A coupling is the size of eQVzz/h, for the isotope's tabulated quadrupole moment Q (Stone, IAEA, INDC(NDS)-0833, 2021). A site's number counts its element's sites in the structure's order.", "Spin–orbit coupling is left out, which can move the gradients at and beside Gd and Sn. In our tests it moved some heavy elements' by next to nothing, and Bi's in Bi₂Se₃ by over half.", "The gradient at Gd1 and Gd2 is less sure than the known error says: in our tests on three metals, Gd's was 0.4 to 1.6 times the measured one.", "The gradients are those of the magnetic state, whose order, uneven filling of the orbitals or slight distortion can give a site a gradient or an asymmetry that the structure's symmetry forbids. Where it makes a site's atoms differ, the largest is given. An NQR line leaves out the hyperfine field of that order, which would split it.", "The remaining notes are on the crystal's structure and ground state.", "r²SCAN can choose the wrong magnetic order in a metal."], "caution": "Some of these results are doubtful; see the notes after them.", "values": {"sites": {"Gd1": {"Vzz_1e21_V_per_m2": 3.55, "asymmetry": 0.0, "Vzz_axis": "along c (towards a neighbouring Gd)", "isotope": "155Gd", "quadrupole_coupling_size_MHz": 109, "highest_NQR_line_MHz": 54.5}, "Gd2": {"Vzz_1e21_V_per_m2": -13.6, "asymmetry": 0.41, "Vzz_axis": "at right angles to c (towards a neighbouring Sn)", "isotope": "155Gd", "quadrupole_coupling_size_MHz": 417, "highest_NQR_line_MHz": 214}, "Sn": {"Vzz_1e21_V_per_m2": 9.08, "asymmetry": 0.18}}}, "structure": {"cell": {"a": 9.147, "c": 6.561}, "sites": [["Gd", "4d", "1/3", "2/3", 0], ["Gd", "6g", 0.2599, 0, 0.25], ["Sn", "6g", 0.616, 0, 0.25]], "relaxed_in": "r²SCAN", "starting_structure": "a calculated one from the Open Quantum Materials Database"}, "ground_state": {"method": "r²SCAN", "program": "dft", "energy_above_hull_meV_per_atom": 20, "magnetic_order": "ferromagnetic"}, "notes_on_the_results": {"notes": ["At Sn, a coarser mesh of k-points may change the gradient by up to a quarter, or by 0.04 × 10²¹ V/m² where it is small.", "The remaining notes are on the crystal's structure and ground state.", "The crystal lies 20 meV per atom above another structure of this formula, one built by analogy with a form of Ce₅Sn₃, in space group I4/mcm."]}, "run_times": {"this_property": ["r²SCAN single point with electric field gradients, 2 runs (16 atoms, spin-polarised): 60 s (288 k-points) and 1.7 min (490 k-points) on 16 vCPUs (AMD EPYC)."]}}